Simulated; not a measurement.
{"formula": "NaGaCl4", "space_group": "P2_12_12_1", "property": "barrier to an ion's migration", "of": {"ion": "Cl", "charge": -1, "mechanism": "vacancy", "path": "the easiest that leads in all three directions"}, "method": {"name": "r²SCAN+rVV10 in a supercell, on paths from nudged elastic bands in the learned potential PET-MAD", "program": "The DFT code, with UPET 0.3.1 and ASE 3.30 for the paths", "known_error": "For halide vacancies in seven simple salts in our tests, plain r²SCAN missed measured barriers by about 0.15 eV on average, and made the fluorides' too low."}, "notes": ["The barrier is the least energy, above the lowest form of one isolated vacancy, at which the hops that were found join into one network in three directions. The energy to make the vacancy, its binding to other defects, and zero-point motion are left out.", "The supercell has 48 atoms and repeats every 11.5 Å, with the crystal's lattice held. The vacancy is made by removing Cl⁻, against a uniform background charge, so no polaron goes with it.", "The potential's own figures and the neighbours at the saddle come from structures that the learned potential PET-MAD relaxed and DFT didn't. The potential was trained on r²SCAN, and has no notion of charge.", "An element's sites are numbered in the order in which the structure lists them.", "The search follows a limited number of forms and hops, and can miss a lower path.", "Fixed settings of the search for hops, unless a run says otherwise: BFGS relaxes the defect's forms to 0.015 eV/Å or for 150 steps, whichever comes first. Each hop is first relaxed halfway along, in up to 5 of the roomiest ways past the atoms in between. Only hops that may bear on a barrier, and a few more, get a band, by one of those ways. Another way gets one only if its middle lies below that band's top, so a lower way can be missed. A band starts with 5 to 9 images between its ends, and has springs of 1 eV/Å² and the improved tangent. FIRE moves it to 0.3 eV/Å or for 25 steps, and then, with its top image climbing and looser limits for the others, to 0.04 eV/Å or for 80 steps. A band that passes a resting place is split there. A top image that hasn't settled is then moved on its own, by BFGS. A hop is given up if its ends relax to other places, if over 0.12 eV/Å is left on its top image, or if an atom jumps over 2.2 Å between images. In a larger cell BFGS relaxes each form and saddle to 0.01 eV/Å or for 110 steps, with a saddle kept from moving along its unstable mode, or along its band if none is found. It counts as lost there if its fastest atom's distance to one of its 4 nearest neighbours changes by over 0.3 Å. Any band still running 120 minutes into the search is stopped, and so is any relaxation at 180 minutes.", "Fixed settings of the denser bands in PET-MAD: up to 12 hops that still have no saddle, and may decide the easiest path or the barrier that was asked for, get such bands from two starts, and keep the lower. Those have 7 to 35 images between their ends, whatever number the run has set, and springs of 5 eV/Å². FIRE moves them whole for up to 250 steps, and only then do their top images climb, by BFGS. They are given up 220 minutes into the search, and in this potential the search's other two limits on time are 180 minutes longer than usual.", "Fixed settings of DFT's correction of a hop: it takes up to 10 quasi-Newton steps, which start from the potential's force constants and move no atom over 0.2 Å. They end once the next is predicted to change the energy by under 0.02 eV, or 0.06 after the last that is allowed, and that change is added. A saddle whose first forces reach 0.15 eV/Å (rms) is also tested by a step off it, if any step is left.", "The remaining notes are on the crystal's structure and ground state.", "The gap of a halide in r²SCAN+rVV10 is typically 25 to 35% too narrow, by our tests."], "caution": "Some of these results are doubtful; see the notes after them.", "values": {"barrier_in_all_three_directions_eV": 0.74, "hops_calculated_in_DFT": [{"between": "Cl3 and Cl1", "length_Å": 3.56, "saddle_above_the_lowest_form_eV": 0.54}, {"between": "Cl3 and Cl1", "length_Å": 3.98, "saddle_above_the_lowest_form_eV": 0.74}, {"between": "Cl3 and Cl1", "length_Å": 3.6, "direction": "along ⟨201⟩", "saddle_above_the_lowest_form_eV": 0.76}], "energy_above_the_lowest_form_eV": {"Cl3": 0.0, "Cl1": 0.01, "Cl2": 0.35}, "neighbours_of_the_moving_ion": {"at_the_limiting_saddle": "1 Ga at 2.19 Å and 1 Na at 2.67 Å", "nearest_other_atom_there": "Cl at 3.39 Å", "nearest_Ga_when_it_is_on_its_lattice_site": "1 at 2.18 Å"}, "by_the_learned_potential_alone": {"barrier_in_all_three_directions_without_size_correction_eV": 0.73, "energies_along_the_limiting_hop_without_size_correction_eV": [0.0, 0.0, 0.0, 0.01, 0.07, 0.02, 0.02, 0.02, 0.02, 0.19, 0.45, 0.64, 0.52, 0.4, 0.43, 0.46, 0.55, 0.73, 0.65, 0.4, 0.15, 0.01, 0.01, 0.01, 0.01, 0.02, 0.08, 0.08, 0.04, 0.03, 0.01, 0.02, 0.02, 0.04, 0.03, 0.01, 0.01], "limiting_hop_bows_by_Å": 0.6}}, "structure": {"cell": {"a": 6.125, "b": 9.675, "c": 10.06}, "sites": [["Na", "4a", 0.0594, 0.0373, 0.3684], ["Ga", "4a", 0.0339, 0.7369, 0.7128], ["Cl", "4a", 0.1371, 0.5586, 0.5966], ["Cl", "4a", 0.1722, 0.7293, 0.913], ["Cl", "4a", 0.1751, 0.9246, 0.6245], ["Cl", "4a", 0.1769, 0.7568, 0.2844]], "relaxed_in": "r²SCAN+rVV10", "starting_structure": "a calculated one from the Materials Project"}, "ground_state": {"method": "r²SCAN+rVV10", "program": "dft", "energy_above_hull_meV_per_atom": 0, "magnetic_order": "none"}, "notes_on_the_results": {"notes": ["As the potential relaxes it in this supercell, without DFT, the vacancy is lowest at Cl3 (1 atom of Ga has moved 1.3 Å). It is 0.01 eV higher at Cl1 (1 atom of Ga has moved 1.3 Å), 0.33 eV higher at Cl2 (1 atom of Ga has moved 1.5 Å) and 0.54 eV higher at Cl4 (1 atom of Ga has moved 1.3 Å).", "The potential, which knows no charge, moves atoms of another element by over 0.7 Å, so DFT also started the charged vacancy without that move. From both starts DFT left those atoms in the same places, to within 0.6 Å, though these needn't be where the potential put them.", "For the lowest vacancy, the limiting saddle, the other forms and the other saddles, DFT's energy is that of a structure which the potential relaxed and DFT didn't, since DFT's forces on it were already small. The path also needs 1 other kind of hop, with a lower saddle, which this calculation left to the potential.", "The barrier isn't corrected for the strain between the defect and its periodic copies, which is often worth 0.1 eV. The potential's correction, from a cell of 288 atoms (20.1 Å), wasn't applied, since its energies shift there against each other by up to 0.11 eV, which for an anion's vacancy may come from a change of its charge in the potential, and not from strain. With the larger cell's energies, the potential's own barrier would go from 0.73 to 0.64 eV. No elastic band was run there, and its forms and saddles were only relaxed again, so one of them may have turned into another. By a sum over point charges, the charge's interaction with its copies makes the barrier too high by about 0.4 eV divided by the static permittivity, which wasn't calculated.", "In the potential, and before any correction for the cell's size, the limiting hop has a resting place on the way, 0.33 eV below the saddle.", "On the potential's vacancy and saddle, r²SCAN+rVV10 found forces of 0.07 eV/Å (rms), for which the change from relaxing, under 0.02 eV, was only estimated.", "Of 24 candidate hops, the potential has a finished band for 19. With no correction for the cell's size, it has the limiting hop's top at 0.73 eV. The lowest hops that this calculation left to the potential are one from Cl3 to Cl1, of 3.63 Å, with its top at 0.53 eV; one from Cl3 to Cl2, of 3.46 Å, at 0.64 eV; one from Cl3 to Cl2, of 3.65 Å, at 0.65 eV. Those with no finished band include one from Cl3 to Cl2, of 4.98 Å, whose roughly relaxed middle lies at 0.82 eV.", "The easiest path, which crosses the crystal along b, takes 0.55 eV with a size correction, by a calculation that rests partly on structures which only the potential relaxed.", "To the potential this lattice is squeezed, with a mean pressure of 0.6 GPa, which can shift its own values.", "In the supercell the potential has 0.54 eV for the saddle that limits its own easiest path, and on the same structures, with no atom moved, a second potential, PET-OMat, has 0.52 eV."]}, "run_times": {"this_property": ["The learned potential PET-MAD, relaxations and nudged elastic bands for a vacancy's hops, then single points of the smaller cell in PET-OMat (47 atoms, at least 19 paths, minima and saddles relaxed again with 287 atoms): 73 min on 16 vCPUs (AMD EPYC).", "The learned potential PET-MAD, finite-difference Hessian to precondition DFT's steps, 9 runs (47 atoms): 20 to 25 s each on 4 vCPUs, summing to 3.4 min.", "r²SCAN+rVV10 single point, 33 runs (47 atoms, 1 k-point, charged cell): 15 to 41 s each on 4 vCPUs, summing to 16 min.", "Together these used 21 vCPU-hours."]}}